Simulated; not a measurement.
{"formula": "Yb4Mg3H14", "space_group": "P-62m", "property": "Bader charges", "method": {"name": "r²SCAN, with Bader's analysis of the density", "program": "our DFT code", "known_error": "In our tests on over 100 crystals, our DFT code's and VASP's mean charges of an element differed by 0.01 e in the median, and by about 0.3 e at most, in perchlorates, where our DFT code's match a calculation with all the electrons."}, "notes": ["Sites are numbered by element in the order of the structure's list, and are given only where an element's atoms differ by 0.05 e or more.", "A Bader charge is not an oxidation state: in a salt it's usually smaller, and in an alloy it also counts how the atoms share the space.", "Our own script averages the atoms' charges, and gives any maximum of the density on a bond between two like atoms of a non-metal or metalloid to those atoms.", "The values leave out spin–orbit coupling.", "The remaining notes are on the crystal's structure and ground state.", "r²SCAN binds trivalent Yb too weakly, by about 0.6 eV for each Yb atom beyond its usual error, and divalent YbCl₂ by 0.4, in our tests against measurement.", "r²SCAN puts ytterbium's filled 4f states too high, so the real gap may be much wider than r²SCAN's.", "With spin–orbit coupling a gap in r²SCAN is usually too narrow, so it needn't be nearer the real one than the gap without."], "structure": {"cell": {"a": 6.115, "c": 6.712}, "sites": [["Yb", "2c", "1/3", "2/3", 0], ["Yb", "2e", 0, 0, 0.2339], ["Mg", "3g", 0.4383, 0, 0.5], ["H", "2d", "1/3", "2/3", 0.5], ["H", "3f", 0.7367, 0, 0], ["H", "3g", 0.7739, 0, 0.5], ["H", "6i", 0.382, 0, 0.2163]], "relaxed_in": "r²SCAN", "starting_structure": "a calculated one from the Materials Project"}, "values": {"mean_charges_e": {"Yb": 1.49, "Mg": 1.67, "H": -0.78}, "charges_of_unlike_sites_e": {"Yb1": 1.52, "Yb2": 1.46, "H1": -0.89, "H2": -0.71, "H3": -0.81, "H4": -0.77}, "mean_basin_volumes_Å3": {"Yb": 15.8, "Mg": 5.5, "H": 9.8}}, "ground_state": {"method": "r²SCAN", "program": "our DFT code", "energy_above_hull_meV_per_atom": 14, "magnetic_order": "none"}, "run_times": {"this_property": ["Our DFT code, r²SCAN single point with Bader charges (21 atoms, 6×6×6 k-mesh): 34 s on 4 vCPUs (AMD EPYC)."]}}